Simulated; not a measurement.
{"formula": "WCr5", "space_group": "Cmmm", "property": "magnetic moments under pressure", "method": {"name": "r²SCAN, from cells of slightly less and more volume with the shape and atoms relaxed, at 0 K", "program": "dft", "known_error": "In our tests of r²SCAN on three strongly magnetic metals, the net moment's fall with pressure was within 12% of the measured one in two of them, but three times too small in YFe₂, and in 29 crystals whose d ln m/d ln V was 1 or more, another meta-GGA found no magnetic order in half, and typically differed by a factor of two in the rest."}, "notes": ["r²SCAN can give V, Cr or Mn moments that are too large, or that the real metal lacks, and may then make it far too soft. In one test, on ten metals in which a third or more of the atoms were of those elements and had at least 1 μB, three bulk moduli were 24 to 43% below the measured ones, and the rest within 18%.", "The values leave out spin–orbit coupling.", "The remaining notes are on the crystal's structure and ground state.", "r²SCAN puts the magnetic metals Cr, Fe and Co too low in energy beside many of their compounds, so one that has been made can seem unstable, most of all where that element is among its competing phases.", "The magnetic orders were compared without spin–orbit coupling, which is strong on W, and can change which is lowest.", "r²SCAN can give a metal moments that are too large, or that the real one lacks, and can choose the wrong order."], "values": {"log_moment_slope_with_log_volume": 2.21, "hydrostatic_bulk_modulus_GPa": 141}, "structure": {"cell": {"a": 4.21, "b": 12.658, "c": 2.984}, "sites": [["W", "2a", 0, 0, 0], ["Cr", "2c", 0.5, 0, 0.5], ["Cr", "4i", 0, 0.3313, 0], ["Cr", "4j", 0, 0.1676, 0.5]], "relaxed_in": "r²SCAN", "starting_structure": "a calculated one from the Alexandria database"}, "ground_state": {"method": "r²SCAN", "program": "dft", "energy_above_hull_meV_per_atom": 101, "magnetic_order": "ferrimagnetic"}, "notes_on_the_results": {"notes": ["With 2% less and more volume (steps of 0.02 in ln V), and the shape and atoms relaxed, in the same magnetic order, the pressure changes by +2.97 and −2.69 GPa, which is a bulk modulus of 141 GPa. Each 1% of volume changes a by 0.32%, b by 0.34% and c by 0.34%.", "The integral of the spin density's size, which is 2.13 μB per atom, changes by −4.50% when squeezed and by +4.36% when stretched, so d ln m/d ln V is 2.21. The net moment changes by −0.003 and +0.001 μB per formula unit."]}, "run_times": {"this_property": ["r²SCAN relaxation in a fixed cell, 6 runs (6 atoms, 1,080 k-points, spin-polarised): from 7 s (2 steps) to 29 s (4 steps) on 16 vCPUs, summing to 1.9 min."]}}